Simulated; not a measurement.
{"formula": "Sr2GaSbO6", "space_group": "P2_1/c", "property": "refractive index and optical absorption", "method": {"name": "r²SCAN by independent particles, moved to HSE06's gap, without excitons, local fields, phonons or spin–orbit coupling", "program": "dft", "known_error": "In our tests on 54 crystals with direct gaps over 1.2 eV, it missed the refractive index measured below the gap by 3% on average, while Abbe numbers were about a quarter too high, and absorption near the edge was often only half the measured."}, "notes": ["If p, d or f levels of Sb form a band edge, spin–orbit coupling mixes them, which can brighten a weak or forbidden transition, though not one that parity forbids.", "The onsets share the error of HSE06's gap. In our tests on 31 oxides and halides of Zn, Cd, Ga, In, Ge, Sn or Sb, HSE06's gap was nearly always narrower than the measured one, by 0.55 eV on average.", "The remaining notes are on the crystal's structure and ground state.", "The gap in r²SCAN is typically 20 to 30% too narrow, by our tests."], "structure": {"cell": {"a": 5.594, "b": 5.562, "c": 9.635, "beta": 125.5}, "sites": [["Sr", "4e", 0.2478, 0.0054, 0.7497], ["Ga", "2a", 0, 0, 0], ["Sb", "2d", 0.5, 0, 0.5], ["O", "4e", 0.2175, 0.241, 0.4755], ["O", "4e", 0.235, 0.7415, 0.4755], ["O", "4e", 0.2971, 0.0016, 0.2501]], "relaxed_in": "r²SCAN", "starting_structure": "a calculated one from the Alexandria database"}, "values": {"refractive_index_at_long_wavelengths": 1.93, "electronic_permittivity": 3.72, "refractive_index_at_589_nm": 1.97, "refractive_index_at_589_nm_by_polarisation": {"along b": 1.96, "nearly perpendicular to the ab plane": 1.96, "at 8° from a": 1.97}, "birefringence_at_long_wavelengths": 0.011, "birefringence_at_589_nm": 0.012, "abbe_number": 34, "onset_of_direct_absorption_at_1_per_μm_eV": 3.8, "onset_above_band_gap_eV": 0.55, "onset_of_direct_absorption_at_10_per_μm_eV": 4.68, "direct_absorption_at_589_nm_per_μm": 0, "efficiency_of_an_ideal_solar_cell_0.5_μm_thick_by_direct_absorption_percent": 0.3}, "ground_state": {"method": "r²SCAN", "program": "dft", "energy_above_hull_meV_per_atom": 0, "magnetic_order": "none"}, "notes_on_the_results": {"notes": ["Every transition is moved up by 0.98 eV, which makes the least direct gap 3.25 eV, as in HSE06. That is also its band gap.", "The transition across r²SCAN's least direct gap, at Γ, is forbidden or nearly so: its Kane energy 2|p|²/m is under 0.01 eV. The first transition at that point whose mean Kane energy is 1 eV or more lies 0.66 eV higher.", "Direct absorption that is under 1 per μm, but can still matter in a thick piece, begins at the least direct gap of 3.25 eV.", "The polarisations' onsets lie close together: their spread, from where one reaches 1 per μm to where all do, is 0.02 eV.", "Up to 10 eV, the mean ε₂, smoothed by 0.1 eV, has a peak of 1.2 at 6.8 eV."]}, "run_times": {"this_property": ["HSE06 single point with band energies (20 atoms, 32 k-points, bands at 1 k-point): 19 s on 16 vCPUs (AMD EPYC).", "r²SCAN single point with independent-particle optics (20 atoms, 72 k-points, 36-point k-mesh for the optics, 160 bands, k·p interpolation between the k-points): 87 s on 4 vCPUs (AMD EPYC).", "r²SCAN single point with independent-particle optics (20 atoms, 72 k-points, 1 k-point for the optics, 48 empty bands): 28 s on 4 vCPUs (AMD EPYC).", "Together these used 13 vCPU-minutes."]}}